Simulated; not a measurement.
{"material": "amorphous Al₂Zn₂O₅ on GaN", "family": "amorphous insulators on GaN and silicon carbide", "design": {"channel": "GaN", "host": "Zn", "guest": "Al", "share": 0.5, "nitrogen": 0}, "what": "one periodic stack of amorphous Al₂Zn₂O₅ and GaN(0001), with two interfaces", "formula": "Al30Ga120Zn30H18N120O84", "method": "Quenched from the melt with the learned potential PET-MAD, and partly relaxed in r²SCAN with the channel's inner planes held. The barriers use this stack's line-up, HSE06 edges for the channel, and dielectric-dependent PBE0 edges for the vibrating glass. The channel is two mirrored halves, whose backs are capped with hydrogen and face each other across a gap.", "check_against_measurements": {"summary": "Barriers for holes were compared with 18 photoemission values from three groups, mostly of simple oxides on GaN. A change of insulator within one group's values was 0.63 eV off, against 1.03 eV for predicting no change, but among the metal oxides alone it was hardly better than predicting no change. Barriers for electrons failed the same check (1.6 eV off, no better than no change), and oxynitrides, the interface's own dipole and the other properties are unchecked.", "properties": {"barrier for holes": {"bar": "missed, with an error in a change of 0.63 eV, where 0.5 was allowed and predicting no change gives 1.03", "least_change_taken_as_resolved": "0.65 eV"}}, "failed": {"barrier for electrons": "an error in a change of 1.63 eV, against a bar of 0.50 and 1.60 for predicting no change"}}, "known_limit": "Against 12 measured cases on GaN and SiC, ten of this method's conduction edges were within about 0.8 eV, as often high as low. MgO's was about 3 eV too low, and that of an oxide of Al and Ti 1.5 eV too high. So a change in the barrier for electrons between insulators was no better than predicting none.", "caveats": ["By our own rule, a cell is partly crystallised if its cations' strongest Bragg peak is over half a perfect crystal's. Glassy ones have 0.15 to 0.4 of it, and some lie between.", "The hybrid's gaps of these glasses can miss those of real films by about 2 eV either way. Silica's is 9.9 eV against a measured 8.9 (Afanas'ev and Stesmans, 2000), and MgO's barriers on GaN are 2.3 eV for holes and 0.1 for electrons, against a measured 1.2 and 2.8 (Supardan and colleagues, 2019)."], "against_photoemission": "This very pair wasn't compared. In the check's Al₂O₃ on GaN, the insulator's conduction edge over the channel's valence edge is 0.13 eV above the median of 3 series of measurements (whose values span 0.8 eV), and the barrier for holes is within 0.1 eV of the median of 2 series of measurements (whose values span 0.8 eV). In the check's Al₀.₆₄Ti₀.₃₆O₁.₆₈ on GaN, the insulator's conduction edge over the channel's valence edge is 1.55 eV above one group's measured value, and the barrier for holes is 0.66 eV above one group's measured value. In the check's ZnO on GaN, the barrier for holes is 0.71 eV below one group's measured value. This design may miss by another amount.", "quench_ps": 14.1, "partly_crystallised": false, "strongest_bragg_peak_of_the_cations": 0.32, "barriers_ev": {"electrons": 1.953, "holes": 0.193}, "r2scan_gap_at_one_k_point_ev": 0.478, "largest_force_left_ev_angstrom": 0.06, "structure_from_learned_potential": {"lattice_angstrom": [[9.567, 5.524, 0.0], [-9.567, 5.524, 0.0], [0.0, 0.0, 48.446]], "sites_fractional": [["Ga", 0.0022, 0.5028, 0.5796], ["Ga", 0.1695, 0.8346, 0.5783], ["Ga", 0.0026, 0.0045, 0.5789], ["Ga", 0.1657, 0.3359, 0.5803], ["Ga", 0.3356, 0.6649, 0.5808], ["Ga", 0.3316, 0.1701, 0.5791], ["Ga", 0.5075, 0.5068, 0.5778], ["Ga", 0.6695, 0.8336, 0.5783], ["Ga", 0.5015, 0.0006, 0.5779], ["Ga", 0.6654, 0.3344, 0.5785], ["Ga", 0.8401, 0.6694, 0.5765], ["Ga", 0.834, 0.1708, 0.5783], ["N", 0.1701, 0.6664, 0.5659], ["N", 0.3348, 0.0039, 0.5664], ["N", 0.1669, 0.1712, 0.5655], ["N", 0.3353, 0.4995, 0.567], ["N", 0.5013, 0.8322, 0.5662], ["N", 0.5001, 0.3359, 0.5659], ["N", 0.6731, 0.6702, 0.5645], ["N", 0.8345, 0.004, 0.5661], ["N", 0.6675, 0.1687, 0.5654], ["N", 0.8343, 0.4991, 0.5657], ["N", 0.0046, 0.8389, 0.5655], ["N", 0.0009, 0.3366, 0.5664], ["Ga", 0.1674, 0.6663, 0.5257], ["Ga", 0.3334, 0.0007, 0.5256], ["Ga", 0.1668, 0.1676, 0.5255], ["Ga", 0.3331, 0.4999, 0.526], ["Ga", 0.4997, 0.8325, 0.5257], ["Ga", 0.4998, 0.3334, 0.5255], ["Ga", 0.6673, 0.6672, 0.5247], ["Ga", 0.8336, 0.0005, 0.5256], ["Ga", 0.6669, 0.1669, 0.5252], ["Ga", 0.8336, 0.4993, 0.5253], ["Ga", 0.0011, 0.8348, 0.5252], ["Ga", 0.0005, 0.334, 0.5257], ["N", 0.0, 0.5, 0.5123], ["N", 0.1667, 0.8333, 0.5123], ["N", 0.0, 0.0, 0.5123], ["N", 0.1667, 0.3333, 0.5123], ["N", 0.3333, 0.6667, 0.5123], ["N", 0.3333, 0.1667, 0.5123], ["N", 0.5, 0.5, 0.5123], ["N", 0.6667, 0.8333, 0.5123], ["N", 0.5, 0.0, 0.5123], ["N", 0.6667, 0.3333, 0.5123], ["N", 0.8333, 0.6667, 0.5123], ["N", 0.8333, 0.1667, 0.5123], ["Ga", 0.0, 0.5, 0.4719], ["Ga", 0.1667, 0.8333, 0.4719], ["Ga", 0.0, 0.0, 0.4719], ["Ga", 0.1667, 0.3333, 0.4719], ["Ga", 0.3333, 0.6667, 0.4719], ["Ga", 0.3333, 0.1667, 0.4719], ["Ga", 0.5, 0.5, 0.4719], ["Ga", 0.6667, 0.8333, 0.4719], ["Ga", 0.5, 0.0, 0.4719], ["Ga", 0.6667, 0.3333, 0.4719], ["Ga", 0.8333, 0.6667, 0.4719], ["Ga", 0.8333, 0.1667, 0.4719], ["N", 0.1667, 0.6667, 0.4587], ["N", 0.3333, 1.0, 0.4587], ["N", 0.1667, 0.1667, 0.4587], ["N", 0.3333, 0.5, 0.4587], ["N", 0.5, 0.8333, 0.4587], ["N", 0.5, 0.3333, 0.4587], ["N", 0.6667, 0.6667, 0.4587], ["N", 0.8333, 1.0, 0.4587], ["N", 0.6667, 0.1667, 0.4587], ["N", 0.8333, 0.5, 0.4587], ["N", 0.0, 0.8333, 0.4587], ["N", 1.0, 0.3333, 0.4587], ["Ga", 0.1667, 0.6667, 0.4183], ["Ga", 0.3333, 1.0, 0.4183], ["Ga", 0.1667, 0.1667, 0.4183], ["Ga", 0.3333, 0.5, 0.4183], ["Ga", 0.5, 0.8333, 0.4183], ["Ga", 0.5, 0.3333, 0.4183], ["Ga", 0.6667, 0.6667, 0.4183], ["Ga", 0.8333, 1.0, 0.4183], ["Ga", 0.6667, 0.1667, 0.4183], ["Ga", 0.8333, 0.5, 0.4183], ["Ga", 0.0, 0.8333, 0.4183], ["Ga", 1.0, 0.3333, 0.4183], ["N", 0.0, 0.5, 0.4051], ["N", 0.1667, 0.8333, 0.4051], ["N", 0.0, 0.0, 0.4051], ["N", 0.1667, 0.3333, 0.4051], ["N", 0.3333, 0.6667, 0.4051], ["N", 0.3333, 0.1667, 0.4051], ["N", 0.5, 0.5, 0.4051], ["N", 0.6667, 0.8333, 0.4051], ["N", 0.5, 0.0, 0.4051], ["N", 0.6667, 0.3333, 0.4051], ["N", 0.8333, 0.6667, 0.4051], ["N", 0.8333, 0.1667, 0.4051], ["Ga", 0.0, 0.5, 0.3647], ["Ga", 0.1667, 0.8333, 0.3647], ["Ga", 0.0, 0.0, 0.3647], ["Ga", 0.1667, 0.3333, 0.3647], ["Ga", 0.3333, 0.6667, 0.3647], ["Ga", 0.3333, 0.1667, 0.3647], ["Ga", 0.5, 0.5, 0.3647], ["Ga", 0.6667, 0.8333, 0.3647], ["Ga", 0.5, 0.0, 0.3647], ["Ga", 0.6667, 0.3333, 0.3647], ["Ga", 0.8333, 0.6667, 0.3647], ["Ga", 0.8333, 0.1667, 0.3647], ["N", 0.1667, 0.6667, 0.3515], ["N", 0.3333, 1.0, 0.3515], ["N", 0.1667, 0.1667, 0.3515], ["N", 0.3333, 0.5, 0.3515], ["N", 0.5, 0.8333, 0.3515], ["N", 0.5, 0.3333, 0.3515], ["N", 0.6667, 0.6667, 0.3515], ["N", 0.8333, 1.0, 0.3515], ["N", 0.6667, 0.1667, 0.3515], ["N", 0.8333, 0.5, 0.3515], ["N", 0.0, 0.8333, 0.3515], ["N", 1.0, 0.3333, 0.3515], ["H", 0.3333, 1.0, 0.3304], ["H", 0.1667, 0.1667, 0.3304], ["H", 0.3333, 0.5, 0.3304], ["H", 0.5, 0.8333, 0.3304], ["H", 0.6667, 0.6667, 0.3304], ["H", 0.6667, 0.1667, 0.3304], ["H", 0.8333, 0.5, 0.3304], ["H", 0.0, 0.8333, 0.3304], ["H", 1.0, 0.3333, 0.3304], ["Ga", 0.9974, 0.5006, 0.0016], ["Ga", 0.168, 0.8369, 0.0008], ["Ga", 0.9996, 0.0003, 0.9981], ["Ga", 0.1651, 0.3356, 0.0011], ["Ga", 0.336, 0.6664, 0.0016], ["Ga", 0.3382, 0.1659, 0.9999], ["Ga", 0.4976, 0.497, 0.0011], ["Ga", 0.6701, 0.8367, 0.0016], ["Ga", 0.4998, 0.9972, 0.002], ["Ga", 0.6677, 0.3367, 0.9996], ["Ga", 0.8349, 0.6671, 0.0005], ["Ga", 0.8369, 0.1703, 0.9999], ["N", 0.1678, 0.6678, 0.0124], ["N", 0.3352, 0.0013, 0.0144], ["N", 0.1692, 0.1675, 0.011], ["N", 0.333, 0.4991, 0.0142], ["N", 0.501, 0.8323, 0.0147], ["N", 0.501, 0.3327, 0.0135], ["N", 0.6658, 0.6656, 0.0123], ["N", 0.8372, 0.0039, 0.0134], ["N", 0.6674, 0.1685, 0.0118], ["N", 0.8314, 0.4999, 0.0142], ["N", 0.9999, 0.8355, 0.0132], ["N", 0.0004, 0.3353, 0.0144], ["Ga", 0.1669, 0.667, 0.0536], ["Ga", 0.3335, 0.0003, 0.0542], ["Ga", 0.1668, 0.1662, 0.053], ["Ga", 0.3334, 0.4998, 0.0543], ["Ga", 0.5002, 0.8332, 0.0545], ["Ga", 0.5003, 0.3329, 0.0538], ["Ga", 0.6667, 0.6664, 0.0535], ["Ga", 0.8346, 0.001, 0.0536], ["Ga", 0.6673, 0.1675, 0.0533], ["Ga", 0.8327, 0.4998, 0.0541], ["Ga", 0.9999, 0.834, 0.0535], ["Ga", 0.9999, 0.3334, 0.0542], ["N", 0.0, 0.5, 0.0668], ["N", 0.1667, 0.8333, 0.0668], ["N", 0.0, 0.0, 0.0668], ["N", 0.1667, 0.3333, 0.0668], ["N", 0.3333, 0.6667, 0.0668], ["N", 0.3333, 0.1667, 0.0668], ["N", 0.5, 0.5, 0.0668], ["N", 0.6667, 0.8333, 0.0668], ["N", 0.5, 0.0, 0.0668], ["N", 0.6667, 0.3333, 0.0668], ["N", 0.8333, 0.6667, 0.0668], ["N", 0.8333, 0.1667, 0.0668], ["Ga", 0.0, 0.5, 0.1072], ["Ga", 0.1667, 0.8333, 0.1072], ["Ga", 0.0, 0.0, 0.1072], ["Ga", 0.1667, 0.3333, 0.1072], ["Ga", 0.3333, 0.6667, 0.1072], ["Ga", 0.3333, 0.1667, 0.1072], ["Ga", 0.5, 0.5, 0.1072], ["Ga", 0.6667, 0.8333, 0.1072], ["Ga", 0.5, 0.0, 0.1072], ["Ga", 0.6667, 0.3333, 0.1072], ["Ga", 0.8333, 0.6667, 0.1072], ["Ga", 0.8333, 0.1667, 0.1072], ["N", 0.1667, 0.6667, 0.1204], ["N", 0.3333, 1.0, 0.1204], ["N", 0.1667, 0.1667, 0.1204], ["N", 0.3333, 0.5, 0.1204], ["N", 0.5, 0.8333, 0.1204], ["N", 0.5, 0.3333, 0.1204], ["N", 0.6667, 0.6667, 0.1204], ["N", 0.8333, 1.0, 0.1204], ["N", 0.6667, 0.1667, 0.1204], ["N", 0.8333, 0.5, 0.1204], ["N", 0.0, 0.8333, 0.1204], ["N", 1.0, 0.3333, 0.1204], ["Ga", 0.1667, 0.6667, 0.1608], ["Ga", 0.3333, 1.0, 0.1608], ["Ga", 0.1667, 0.1667, 0.1608], ["Ga", 0.3333, 0.5, 0.1608], ["Ga", 0.5, 0.8333, 0.1608], ["Ga", 0.5, 0.3333, 0.1608], ["Ga", 0.6667, 0.6667, 0.1608], ["Ga", 0.8333, 1.0, 0.1608], ["Ga", 0.6667, 0.1667, 0.1608], ["Ga", 0.8333, 0.5, 0.1608], ["Ga", 0.0, 0.8333, 0.1608], ["Ga", 1.0, 0.3333, 0.1608], ["N", 0.0, 0.5, 0.174], ["N", 0.1667, 0.8333, 0.174], ["N", 0.0, 0.0, 0.174], ["N", 0.1667, 0.3333, 0.174], ["N", 0.3333, 0.6667, 0.174], ["N", 0.3333, 0.1667, 0.174], ["N", 0.5, 0.5, 0.174], ["N", 0.6667, 0.8333, 0.174], ["N", 0.5, 0.0, 0.174], ["N", 0.6667, 0.3333, 0.174], ["N", 0.8333, 0.6667, 0.174], ["N", 0.8333, 0.1667, 0.174], ["Ga", 0.0, 0.5, 0.2144], ["Ga", 0.1667, 0.8333, 0.2144], ["Ga", 0.0, 0.0, 0.2144], ["Ga", 0.1667, 0.3333, 0.2144], ["Ga", 0.3333, 0.6667, 0.2144], ["Ga", 0.3333, 0.1667, 0.2144], ["Ga", 0.5, 0.5, 0.2144], ["Ga", 0.6667, 0.8333, 0.2144], ["Ga", 0.5, 0.0, 0.2144], ["Ga", 0.6667, 0.3333, 0.2144], ["Ga", 0.8333, 0.6667, 0.2144], ["Ga", 0.8333, 0.1667, 0.2144], ["N", 0.1667, 0.6667, 0.2276], ["N", 0.3333, 1.0, 0.2276], ["N", 0.1667, 0.1667, 0.2276], ["N", 0.3333, 0.5, 0.2276], ["N", 0.5, 0.8333, 0.2276], ["N", 0.5, 0.3333, 0.2276], ["N", 0.6667, 0.6667, 0.2276], ["N", 0.8333, 1.0, 0.2276], ["N", 0.6667, 0.1667, 0.2276], ["N", 0.8333, 0.5, 0.2276], ["N", 0.0, 0.8333, 0.2276], ["N", 1.0, 0.3333, 0.2276], ["H", 0.3333, 1.0, 0.2487], ["H", 0.1667, 0.1667, 0.2487], ["H", 0.3333, 0.5, 0.2487], ["H", 0.5, 0.8333, 0.2487], ["H", 0.6667, 0.6667, 0.2487], ["H", 0.6667, 0.1667, 0.2487], ["H", 0.8333, 0.5, 0.2487], ["H", 0.0, 0.8333, 0.2487], ["H", 1.0, 0.3333, 0.2487], ["O", 0.1358, 0.2931, 0.883], ["O", 0.8549, 0.6579, 0.963], ["Al", 0.3314, 0.4958, 0.9488], ["O", 0.1986, 0.9525, 0.8611], ["O", 0.018, 0.6978, 0.6656], ["O", 0.8545, 0.0575, 0.8068], ["Al", 0.1612, 0.1818, 0.6317], ["O", 0.48, 0.3502, 0.9114], ["O", 0.2267, 0.1367, 0.9089], ["Al", 0.8338, 0.505, 0.9464], ["O", 0.5221, 0.846, 0.9155], ["O", 0.9948, 0.5103, 0.6183], ["Zn", 0.8511, 0.8613, 0.8036], ["O", 0.8369, 0.2363, 0.8681], ["O", 0.3866, 0.1632, 0.9615], ["O", 0.5717, 0.5911, 0.7618], ["O", 0.2256, 0.1225, 0.7521], ["Zn", 0.5958, 0.4866, 0.683], ["O", 0.8634, 0.5167, 0.9121], ["O", 0.5048, 0.7287, 0.6732], ["Zn", 0.975, 0.0941, 0.6855], ["Al", 0.5957, 0.0624, 0.7359], ["O", 0.347, 0.9669, 0.9129], ["O", 0.6937, 0.0251, 0.7586], ["Zn", 0.3425, 0.8333, 0.6307], ["Al", 0.3409, 0.4488, 0.8392], ["O", 0.9, 0.0854, 0.9107], ["Al", 0.5172, 0.1682, 0.7899], ["O", 0.1254, 0.8232, 0.7755], ["Zn", 0.4763, 0.6753, 0.7853], ["O", 0.3842, 0.1464, 0.7027], ["O", 0.6965, 0.5418, 0.8676], ["O", 0.052, 0.8437, 0.9085], ["Zn", 0.8029, 0.0083, 0.9434], ["O", 0.6657, 0.3739, 0.9607], ["Al", 0.3067, 0.0494, 0.7329], ["Al", 0.4027, 0.7816, 0.6914], ["O", 0.3155, 0.1956, 0.6168], ["Al", 0.039, 0.1666, 0.8075], ["Zn", 0.8192, 0.4156, 0.8735], ["O", 0.4737, 0.9309, 0.8629], ["O", 0.0779, 0.243, 0.7737], ["Zn", 0.4723, 0.7775, 0.8398], ["O", 0.615, 0.2712, 0.8691], ["O", 0.0083, 0.5618, 0.8609], ["O", 0.7199, 0.6801, 0.6655], ["Zn", 0.1754, 0.6974, 0.7886], ["O", 0.3912, 0.3569, 0.8635], ["Al", 0.1253, 0.2027, 0.7429], ["Al", 0.196, 0.4989, 0.8923], ["Zn", 0.9969, 0.3568, 0.6382], ["Zn", 0.5776, 0.3214, 0.736], ["O", 0.7124, 0.6236, 0.8093], ["O", 0.0119, 0.0356, 0.6168], ["O", 0.162, 0.8866, 0.7225], ["O", 0.2356, 0.6411, 0.6997], ["O", 0.7421, 0.4387, 0.6816], ["Al", 0.5036, 0.8261, 0.9496], ["Al", 0.9588, 0.2342, 0.8894], ["O", 0.8582, 0.6712, 0.6156], ["O", 0.1685, 0.3159, 0.8241], ["O", 0.3128, 0.5805, 0.7624], ["Zn", 0.4179, 0.5773, 0.6434], ["O", 0.8673, 0.1912, 0.9622], ["Zn", 0.4934, 0.3443, 0.6314], ["Zn", 0.8725, 0.6264, 0.6913], ["Al", 0.2983, 0.3131, 0.8951], ["O", 0.3741, 0.6606, 0.9634], ["O", 0.8906, 0.6636, 0.7292], ["O", 0.6627, 0.8605, 0.9642], ["O", 0.8159, 0.1751, 0.6181], ["Zn", 0.816, 0.9638, 0.7425], ["Zn", 0.736, 0.6862, 0.7416], ["O", 0.5549, 0.5379, 0.6158], ["O", 0.163, 0.8088, 0.6159], ["O", 0.8966, 0.8586, 0.7629], ["Zn", 0.0518, 0.0734, 0.9238], ["O", 0.706, 0.8068, 0.7171], ["Zn", 0.3356, 0.9467, 0.8366], ["Zn", 0.1978, 0.0185, 0.7892], ["Zn", 0.1932, 0.4324, 0.789], ["Zn", 0.4707, 0.0607, 0.6827], ["O", 0.962, 0.474, 0.9638], ["O", 0.1824, 0.874, 0.9636], ["Al", 0.3952, 0.8467, 0.8952], ["O", 0.2192, 0.3497, 0.7193], ["Zn", 0.0251, 0.9137, 0.8477], ["O", 0.467, 0.955, 0.9643], ["Zn", 0.647, 0.132, 0.8536], ["O", 0.3663, 0.0815, 0.8089], ["O", 0.5116, 0.0038, 0.6162], ["O", 0.9502, 0.3416, 0.6789], ["O", 0.5727, 0.8448, 0.8041], ["O", 0.5747, 0.3413, 0.7778], ["Al", 0.6914, 0.02, 0.7956], ["O", 0.3182, 0.4726, 0.9138], ["O", 0.4508, 0.4482, 0.9633], ["O", 0.7046, 0.8235, 0.6156], ["O", 0.1486, 0.1767, 0.6673], ["O", 0.0629, 0.0196, 0.8126], ["Al", 0.5551, 0.3839, 0.8765], ["O", 0.6325, 0.1306, 0.8085], ["Al", 0.7713, 0.2996, 0.6877], ["O", 0.348, 0.6666, 0.6189], ["O", 0.8011, 0.9733, 0.6689], ["O", 0.2356, 0.681, 0.899], ["Al", 0.688, 0.6573, 0.8444], ["O", 0.5017, 0.4235, 0.7176], ["Zn", 0.0384, 0.664, 0.8951], ["O", 0.6905, 0.2331, 0.7206], ["Al", 0.14, 0.5826, 0.8382], ["O", 0.1625, 0.3766, 0.9632], ["Al", 0.0088, 0.6703, 0.6306], ["O", 0.0282, 0.3891, 0.9131], ["O", 0.5002, 0.9342, 0.7115], ["Al", 0.2114, 0.9804, 0.8959], ["O", 0.2742, 0.7547, 0.8263], ["O", 0.9778, 0.983, 0.96], ["Al", 0.3441, 0.9923, 0.9487], ["Al", 0.0009, 0.3518, 0.948], ["O", 0.2477, 0.5314, 0.8565], ["O", 0.4241, 0.4159, 0.6609], ["Al", 0.4998, 0.333, 0.946], ["O", 0.4641, 0.0856, 0.754], ["Al", 0.6512, 0.1604, 0.6292], ["O", 0.09, 0.5182, 0.8043], ["Zn", 0.1287, 0.4428, 0.7007], ["O", 0.5157, 0.635, 0.848], ["O", 0.1429, 0.3264, 0.6192], ["Zn", 0.9999, 0.8222, 0.9459], ["Zn", 0.3166, 0.2795, 0.6917], ["Al", 0.7149, 0.6805, 0.6291], ["O", 0.6341, 0.3021, 0.6165], ["Zn", 0.3973, 0.4994, 0.7389], ["Al", 0.5735, 0.4936, 0.7909], ["O", 0.4164, 0.4719, 0.8051], ["O", 0.3424, 0.8726, 0.6689], ["Zn", 0.1648, 0.7777, 0.6917], ["O", 0.9776, 0.0979, 0.7234], ["Zn", 0.8324, 0.0073, 0.6308], ["Al", 0.6849, 0.8067, 0.6821], ["O", 0.6512, 0.1661, 0.6649], ["O", 0.8348, 0.8286, 0.8445], ["Al", 0.0191, 0.8108, 0.7477]]}, "structure_after_r2scan": {"lattice_angstrom": [[9.567, 5.524, 0.0], [-9.567, 5.524, 0.0], [0.0, 0.0, 48.446]], "sites_fractional": [["Ga", 0.0005, 0.5004, 0.5799], ["Ga", 0.1672, 0.8318, 0.5789], ["Ga", 0.0007, 0.0027, 0.5794], ["Ga", 0.1635, 0.3335, 0.5808], ["Ga", 0.3339, 0.6623, 0.581], ["Ga", 0.3294, 0.1681, 0.5793], ["Ga", 0.5057, 0.5042, 0.5781], ["Ga", 0.6679, 0.831, 0.5785], ["Ga", 0.4991, 0.9977, 0.5782], ["Ga", 0.6632, 0.3315, 0.5789], ["Ga", 0.8379, 0.6673, 0.577], ["Ga", 0.8318, 0.1682, 0.5789], ["N", 0.1686, 0.6643, 0.5659], ["N", 0.3326, 0.0015, 0.5665], ["N", 0.1648, 0.1692, 0.5655], ["N", 0.3336, 0.497, 0.567], ["N", 0.4999, 0.83, 0.5662], ["N", 0.4985, 0.3334, 0.5659], ["N", 0.6714, 0.6679, 0.5644], ["N", 0.8328, 0.002, 0.5662], ["N", 0.6657, 0.1663, 0.5654], ["N", 0.8323, 0.497, 0.5659], ["N", 0.0028, 0.837, 0.5657], ["N", 0.9989, 0.3341, 0.5665], ["Ga", 0.1672, 0.6661, 0.5259], ["Ga", 0.333, 0.0004, 0.5259], ["Ga", 0.1665, 0.1675, 0.5257], ["Ga", 0.3328, 0.4995, 0.5262], ["Ga", 0.4996, 0.8323, 0.5259], ["Ga", 0.4997, 0.3332, 0.5257], ["Ga", 0.6673, 0.667, 0.5248], ["Ga", 0.8335, 0.0004, 0.5258], ["Ga", 0.6667, 0.1667, 0.5254], ["Ga", 0.8333, 0.4991, 0.5256], ["Ga", 0.0009, 0.8346, 0.5255], ["Ga", 0.0002, 0.3337, 0.526], ["N", 0.0, 0.5, 0.5123], ["N", 0.1667, 0.8333, 0.5123], ["N", 0.0, 0.0, 0.5123], ["N", 0.1667, 0.3333, 0.5123], ["N", 0.3333, 0.6667, 0.5123], ["N", 0.3333, 0.1667, 0.5123], ["N", 0.5, 0.5, 0.5123], ["N", 0.6667, 0.8333, 0.5123], ["N", 0.5, 0.0, 0.5123], ["N", 0.6667, 0.3333, 0.5123], ["N", 0.8333, 0.6667, 0.5123], ["N", 0.8333, 0.1667, 0.5123], ["Ga", 0.0, 0.5, 0.4719], ["Ga", 0.1667, 0.8333, 0.4719], ["Ga", 0.0, 0.0, 0.4719], ["Ga", 0.1667, 0.3333, 0.4719], ["Ga", 0.3333, 0.6667, 0.4719], ["Ga", 0.3333, 0.1667, 0.4719], ["Ga", 0.5, 0.5, 0.4719], ["Ga", 0.6667, 0.8333, 0.4719], ["Ga", 0.5, 0.0, 0.4719], ["Ga", 0.6667, 0.3333, 0.4719], ["Ga", 0.8333, 0.6667, 0.4719], ["Ga", 0.8333, 0.1667, 0.4719], ["N", 0.1667, 0.6667, 0.4587], ["N", 0.3333, 1.0, 0.4587], ["N", 0.1667, 0.1667, 0.4587], ["N", 0.3333, 0.5, 0.4587], ["N", 0.5, 0.8333, 0.4587], ["N", 0.5, 0.3333, 0.4587], ["N", 0.6667, 0.6667, 0.4587], ["N", 0.8333, 1.0, 0.4587], ["N", 0.6667, 0.1667, 0.4587], ["N", 0.8333, 0.5, 0.4587], ["N", 0.0, 0.8333, 0.4587], ["N", 1.0, 0.3333, 0.4587], ["Ga", 0.1667, 0.6667, 0.4183], ["Ga", 0.3333, 1.0, 0.4183], ["Ga", 0.1667, 0.1667, 0.4183], ["Ga", 0.3333, 0.5, 0.4183], ["Ga", 0.5, 0.8333, 0.4183], ["Ga", 0.5, 0.3333, 0.4183], ["Ga", 0.6667, 0.6667, 0.4183], ["Ga", 0.8333, 1.0, 0.4183], ["Ga", 0.6667, 0.1667, 0.4183], ["Ga", 0.8333, 0.5, 0.4183], ["Ga", 0.0, 0.8333, 0.4183], ["Ga", 1.0, 0.3333, 0.4183], ["N", 0.0, 0.5, 0.4051], ["N", 0.1667, 0.8333, 0.4051], ["N", 0.0, 0.0, 0.4051], ["N", 0.1667, 0.3333, 0.4051], ["N", 0.3333, 0.6667, 0.4051], ["N", 0.3333, 0.1667, 0.4051], ["N", 0.5, 0.5, 0.4051], ["N", 0.6667, 0.8333, 0.4051], ["N", 0.5, 0.0, 0.4051], ["N", 0.6667, 0.3333, 0.4051], ["N", 0.8333, 0.6667, 0.4051], ["N", 0.8333, 0.1667, 0.4051], ["Ga", 0.0, 0.5, 0.3647], ["Ga", 0.1667, 0.8333, 0.3647], ["Ga", 0.0, 0.0, 0.3647], ["Ga", 0.1667, 0.3333, 0.3647], ["Ga", 0.3333, 0.6667, 0.3647], ["Ga", 0.3333, 0.1667, 0.3647], ["Ga", 0.5, 0.5, 0.3647], ["Ga", 0.6667, 0.8333, 0.3647], ["Ga", 0.5, 0.0, 0.3647], ["Ga", 0.6667, 0.3333, 0.3647], ["Ga", 0.8333, 0.6667, 0.3647], ["Ga", 0.8333, 0.1667, 0.3647], ["N", 0.1667, 0.6667, 0.3515], ["N", 0.3333, 1.0, 0.3515], ["N", 0.1667, 0.1667, 0.3515], ["N", 0.3333, 0.5, 0.3515], ["N", 0.5, 0.8333, 0.3515], ["N", 0.5, 0.3333, 0.3515], ["N", 0.6667, 0.6667, 0.3515], ["N", 0.8333, 1.0, 0.3515], ["N", 0.6667, 0.1667, 0.3515], ["N", 0.8333, 0.5, 0.3515], ["N", 0.0, 0.8333, 0.3515], ["N", 1.0, 0.3333, 0.3515], ["H", 0.3333, 1.0, 0.3304], ["H", 0.1667, 0.1667, 0.3304], ["H", 0.3333, 0.5, 0.3304], ["H", 0.5, 0.8333, 0.3304], ["H", 0.6667, 0.6667, 0.3304], ["H", 0.6667, 0.1667, 0.3304], ["H", 0.8333, 0.5, 0.3304], ["H", 0.0, 0.8333, 0.3304], ["H", 1.0, 0.3333, 0.3304], ["Ga", 0.9968, 0.4995, 0.0006], ["Ga", 0.167, 0.8366, 0.0002], ["Ga", 0.9978, 0.9991, 0.9984], ["Ga", 0.1643, 0.3352, 0.0006], ["Ga", 0.3356, 0.6655, 0.0007], ["Ga", 0.3373, 0.1653, 0.9997], ["Ga", 0.4966, 0.4967, 0.0005], ["Ga", 0.6696, 0.8368, 0.001], ["Ga", 0.4989, 0.9964, 0.0011], ["Ga", 0.667, 0.3369, 0.9991], ["Ga", 0.8357, 0.6677, 0.9998], ["Ga", 0.8365, 0.1698, 0.9996], ["N", 0.1674, 0.6672, 0.0119], ["N", 0.3349, 0.0007, 0.0142], ["N", 0.169, 0.1678, 0.0112], ["N", 0.3327, 0.4989, 0.014], ["N", 0.4999, 0.8316, 0.0144], ["N", 0.5007, 0.3331, 0.0134], ["N", 0.6656, 0.6653, 0.012], ["N", 0.8353, 0.0037, 0.0137], ["N", 0.6665, 0.1683, 0.0116], ["N", 0.8316, 0.4996, 0.0138], ["N", 0.0, 0.8345, 0.0135], ["N", 0.0001, 0.3355, 0.0142], ["Ga", 0.1668, 0.6669, 0.0531], ["Ga", 0.3334, 0.0002, 0.0539], ["Ga", 0.1668, 0.1664, 0.0527], ["Ga", 0.3332, 0.4998, 0.0539], ["Ga", 0.5, 0.8331, 0.0541], ["Ga", 0.5003, 0.3331, 0.0535], ["Ga", 0.6668, 0.6664, 0.0531], ["Ga", 0.8342, 0.0009, 0.0535], ["Ga", 0.667, 0.1674, 0.0529], ["Ga", 0.8328, 0.4999, 0.0537], ["Ga", 0.9999, 0.8338, 0.0534], ["Ga", 0.9999, 0.3335, 0.0539], ["N", 0.0, 0.5, 0.0668], ["N", 0.1667, 0.8333, 0.0668], ["N", 0.0, 0.0, 0.0668], ["N", 0.1667, 0.3333, 0.0668], ["N", 0.3333, 0.6667, 0.0668], ["N", 0.3333, 0.1667, 0.0668], ["N", 0.5, 0.5, 0.0668], ["N", 0.6667, 0.8333, 0.0668], ["N", 0.5, 0.0, 0.0668], ["N", 0.6667, 0.3333, 0.0668], ["N", 0.8333, 0.6667, 0.0668], ["N", 0.8333, 0.1667, 0.0668], ["Ga", 0.0, 0.5, 0.1072], ["Ga", 0.1667, 0.8333, 0.1072], ["Ga", 0.0, 0.0, 0.1072], ["Ga", 0.1667, 0.3333, 0.1072], ["Ga", 0.3333, 0.6667, 0.1072], ["Ga", 0.3333, 0.1667, 0.1072], ["Ga", 0.5, 0.5, 0.1072], ["Ga", 0.6667, 0.8333, 0.1072], ["Ga", 0.5, 0.0, 0.1072], ["Ga", 0.6667, 0.3333, 0.1072], ["Ga", 0.8333, 0.6667, 0.1072], ["Ga", 0.8333, 0.1667, 0.1072], ["N", 0.1667, 0.6667, 0.1204], ["N", 0.3333, 1.0, 0.1204], ["N", 0.1667, 0.1667, 0.1204], ["N", 0.3333, 0.5, 0.1204], ["N", 0.5, 0.8333, 0.1204], ["N", 0.5, 0.3333, 0.1204], ["N", 0.6667, 0.6667, 0.1204], ["N", 0.8333, 1.0, 0.1204], ["N", 0.6667, 0.1667, 0.1204], ["N", 0.8333, 0.5, 0.1204], ["N", 0.0, 0.8333, 0.1204], ["N", 1.0, 0.3333, 0.1204], ["Ga", 0.1667, 0.6667, 0.1608], ["Ga", 0.3333, 1.0, 0.1608], ["Ga", 0.1667, 0.1667, 0.1608], ["Ga", 0.3333, 0.5, 0.1608], ["Ga", 0.5, 0.8333, 0.1608], ["Ga", 0.5, 0.3333, 0.1608], ["Ga", 0.6667, 0.6667, 0.1608], ["Ga", 0.8333, 1.0, 0.1608], ["Ga", 0.6667, 0.1667, 0.1608], ["Ga", 0.8333, 0.5, 0.1608], ["Ga", 0.0, 0.8333, 0.1608], ["Ga", 1.0, 0.3333, 0.1608], ["N", 0.0, 0.5, 0.174], ["N", 0.1667, 0.8333, 0.174], ["N", 0.0, 0.0, 0.174], ["N", 0.1667, 0.3333, 0.174], ["N", 0.3333, 0.6667, 0.174], ["N", 0.3333, 0.1667, 0.174], ["N", 0.5, 0.5, 0.174], ["N", 0.6667, 0.8333, 0.174], ["N", 0.5, 0.0, 0.174], ["N", 0.6667, 0.3333, 0.174], ["N", 0.8333, 0.6667, 0.174], ["N", 0.8333, 0.1667, 0.174], ["Ga", 0.0, 0.5, 0.2144], ["Ga", 0.1667, 0.8333, 0.2144], ["Ga", 0.0, 0.0, 0.2144], ["Ga", 0.1667, 0.3333, 0.2144], ["Ga", 0.3333, 0.6667, 0.2144], ["Ga", 0.3333, 0.1667, 0.2144], ["Ga", 0.5, 0.5, 0.2144], ["Ga", 0.6667, 0.8333, 0.2144], ["Ga", 0.5, 0.0, 0.2144], ["Ga", 0.6667, 0.3333, 0.2144], ["Ga", 0.8333, 0.6667, 0.2144], ["Ga", 0.8333, 0.1667, 0.2144], ["N", 0.1667, 0.6667, 0.2276], ["N", 0.3333, 1.0, 0.2276], ["N", 0.1667, 0.1667, 0.2276], ["N", 0.3333, 0.5, 0.2276], ["N", 0.5, 0.8333, 0.2276], ["N", 0.5, 0.3333, 0.2276], ["N", 0.6667, 0.6667, 0.2276], ["N", 0.8333, 1.0, 0.2276], ["N", 0.6667, 0.1667, 0.2276], ["N", 0.8333, 0.5, 0.2276], ["N", 0.0, 0.8333, 0.2276], ["N", 1.0, 0.3333, 0.2276], ["H", 0.3333, 1.0, 0.2487], ["H", 0.1667, 0.1667, 0.2487], ["H", 0.3333, 0.5, 0.2487], ["H", 0.5, 0.8333, 0.2487], ["H", 0.6667, 0.6667, 0.2487], ["H", 0.6667, 0.1667, 0.2487], ["H", 0.8333, 0.5, 0.2487], ["H", 0.0, 0.8333, 0.2487], ["H", 1.0, 0.3333, 0.2487], ["O", 0.0993, 0.2267, 0.883], ["O", 0.8597, 0.66, 0.9626], ["Al", 0.3281, 0.4926, 0.9476], ["O", 0.1856, 0.9309, 0.8611], ["O", 0.0093, 0.6872, 0.6661], ["O", 0.8419, 0.0419, 0.8075], ["Al", 0.1584, 0.1806, 0.6323], ["O", 0.466, 0.3416, 0.9117], ["O", 0.2171, 0.1193, 0.9103], ["Al", 0.8337, 0.5064, 0.9459], ["O", 0.5077, 0.8268, 0.9144], ["O", 0.9907, 0.5053, 0.6184], ["Zn", 0.8321, 0.8433, 0.8042], ["O", 0.8266, 0.2377, 0.8664], ["O", 0.3884, 0.1629, 0.9619], ["O", 0.5476, 0.5757, 0.7619], ["O", 0.2145, 0.1075, 0.7528], ["Zn", 0.5863, 0.4805, 0.6842], ["O", 0.8552, 0.5121, 0.9114], ["O", 0.4983, 0.7208, 0.6731], ["Zn", 0.9703, 0.0788, 0.6864], ["Al", 0.5861, 0.0508, 0.7366], ["O", 0.3431, 0.9607, 0.9127], ["O", 0.6857, 0.0136, 0.7588], ["Zn", 0.3386, 0.8259, 0.6315], ["Al", 0.3184, 0.4311, 0.84], ["O", 0.8623, 0.0644, 0.9082], ["Al", 0.5012, 0.1532, 0.7902], ["O", 0.1143, 0.797, 0.7758], ["Zn", 0.4602, 0.6641, 0.7865], ["O", 0.3707, 0.1308, 0.7034], ["O", 0.6786, 0.528, 0.8681], ["O", 0.0357, 0.8452, 0.9069], ["Zn", 0.822, 0.0075, 0.945], ["O", 0.6649, 0.376, 0.9605], ["Al", 0.2923, 0.0323, 0.7334], ["Al", 0.3952, 0.7707, 0.6919], ["O", 0.3115, 0.1946, 0.6166], ["Al", 0.026, 0.1464, 0.8083], ["Zn", 0.8011, 0.4121, 0.8714], ["O", 0.465, 0.9225, 0.8623], ["O", 0.066, 0.2261, 0.7747], ["Zn", 0.46, 0.7657, 0.8397], ["O", 0.5946, 0.2579, 0.8685], ["O", 0.9908, 0.5637, 0.8591], ["O", 0.7118, 0.6707, 0.6657], ["Zn", 0.1823, 0.6728, 0.7847], ["O", 0.3706, 0.3414, 0.8643], ["Al", 0.1137, 0.1866, 0.744], ["Al", 0.1869, 0.5099, 0.8937], ["Zn", 0.9896, 0.3513, 0.6392], ["Zn", 0.5573, 0.3043, 0.7364], ["O", 0.687, 0.6066, 0.8098], ["O", 0.0094, 0.0347, 0.6169], ["O", 0.1466, 0.8698, 0.7231], ["O", 0.2286, 0.6279, 0.6998], ["O", 0.7289, 0.4269, 0.6807], ["Al", 0.5039, 0.8256, 0.9488], ["Al", 0.9397, 0.2229, 0.8882], ["O", 0.855, 0.6676, 0.6159], ["O", 0.1509, 0.2939, 0.8256], ["O", 0.291, 0.5812, 0.7647], ["Zn", 0.4117, 0.5694, 0.644], ["O", 0.8682, 0.1909, 0.9622], ["Zn", 0.491, 0.3394, 0.6324], ["Zn", 0.8633, 0.6119, 0.6919], ["Al", 0.2751, 0.291, 0.8956], ["O", 0.3736, 0.6583, 0.9627], ["O", 0.8746, 0.6422, 0.7299], ["O", 0.6615, 0.8611, 0.9639], ["O", 0.81, 0.1689, 0.6183], ["Zn", 0.805, 0.9457, 0.7435], ["Zn", 0.7191, 0.6659, 0.7429], ["O", 0.5528, 0.5324, 0.6157], ["O", 0.1584, 0.8024, 0.6162], ["O", 0.8815, 0.836, 0.7637], ["Zn", 0.0171, 0.0402, 0.9035], ["O", 0.6957, 0.7897, 0.7177], ["Zn", 0.3216, 0.9254, 0.8358], ["Zn", 0.1802, 0.9914, 0.7894], ["Zn", 0.175, 0.413, 0.7907], ["Zn", 0.4626, 0.0498, 0.6838], ["O", 0.9614, 0.4721, 0.9627], ["O", 0.1807, 0.8743, 0.9631], ["Al", 0.3892, 0.8427, 0.8947], ["O", 0.2057, 0.3391, 0.7211], ["Zn", 0.0112, 0.8902, 0.8472], ["O", 0.4649, 0.9532, 0.9635], ["Zn", 0.6355, 0.1258, 0.8523], ["O", 0.3506, 0.0627, 0.8089], ["O", 0.5062, 0.9972, 0.6162], ["O", 0.9398, 0.3346, 0.6793], ["O", 0.5658, 0.8334, 0.8046], ["O", 0.552, 0.3255, 0.7781], ["Al", 0.6813, 0.0085, 0.7957], ["O", 0.2955, 0.4564, 0.9126], ["O", 0.448, 0.4473, 0.9628], ["O", 0.7037, 0.8191, 0.6155], ["O", 0.1428, 0.1724, 0.6679], ["O", 0.0469, 0.997, 0.8127], ["Al", 0.5357, 0.3703, 0.8769], ["O", 0.62, 0.1183, 0.8081], ["Al", 0.7591, 0.2894, 0.6882], ["O", 0.3453, 0.6608, 0.6188], ["O", 0.7952, 0.9622, 0.6696], ["O", 0.2232, 0.6835, 0.8987], ["Al", 0.6672, 0.6419, 0.845], ["O", 0.4855, 0.4099, 0.7177], ["Zn", 0.0175, 0.6639, 0.8928], ["O", 0.6757, 0.221, 0.7207], ["Al", 0.1201, 0.5679, 0.8375], ["O", 0.1609, 0.3789, 0.963], ["Al", 0.004, 0.6645, 0.6311], ["O", 0.0233, 0.379, 0.9115], ["O", 0.4931, 0.922, 0.712], ["Al", 0.2077, 0.9712, 0.8955], ["O", 0.2665, 0.7334, 0.8257], ["O", 0.9718, 0.9803, 0.9614], ["Al", 0.3418, 0.9927, 0.9482], ["Al", 0.9988, 0.3479, 0.9471], ["O", 0.2136, 0.5025, 0.8582], ["O", 0.4157, 0.4076, 0.661], ["Al", 0.4971, 0.3313, 0.9459], ["O", 0.4517, 0.0709, 0.7543], ["Al", 0.6449, 0.1529, 0.6298], ["O", 0.0703, 0.4984, 0.8043], ["Zn", 0.1153, 0.43, 0.7017], ["O", 0.4926, 0.617, 0.8488], ["O", 0.1377, 0.3232, 0.6195], ["Zn", 0.9991, 0.8349, 0.9456], ["Zn", 0.3106, 0.2713, 0.6931], ["Al", 0.7106, 0.6749, 0.6296], ["O", 0.6284, 0.2945, 0.6166], ["Zn", 0.3752, 0.4897, 0.7402], ["Al", 0.5489, 0.4766, 0.7912], ["O", 0.3923, 0.4593, 0.805], ["O", 0.3339, 0.8613, 0.6696], ["Zn", 0.1561, 0.7657, 0.6924], ["O", 0.9677, 0.081, 0.7242], ["Zn", 0.8293, 0.0019, 0.6319], ["Al", 0.6774, 0.7962, 0.6829], ["O", 0.642, 0.1547, 0.6653], ["O", 0.82, 0.8104, 0.8455], ["Al", 0.0047, 0.7873, 0.7488]]}, "definitions": "The barrier for holes is the channel's valence edge less the insulator's, and that for electrons is the insulator's conduction edge less the channel's. By our own rule, the glass's valence edge passes over one filled level for every 20 anions, which in oxides usually puts it 0.2 to 0.7 eV under the highest, and with nitrogen can put it further. Its conduction edge passes over up to as many empty levels that are spread over fewer than ten atoms.", "run_times": ["r²SCAN and HSE06 on the channel's crystal (4 atoms): 11 s on 16 vCPUs (Intel Xeon).", "melt, quench and vibrations of the glass with PET-MAD, 6 runs (135 atoms): 1,698 to 4,208 s each on 4 vCPUs (AMD EPYC, Intel Xeon).", "r²SCAN relaxation of the glass in the DFT code, 6 runs (135 atoms): 118 to 865 s each on 16 vCPUs (AMD EPYC, Intel Xeon).", "levels of the glass in the DFT code, once with HSE06 and twice with dielectric-dependent PBE0, 6 runs (135 atoms): 339 to 530 s each on 16 vCPUs (AMD EPYC).", "melt and quench of the insulator on the channel with PET-MAD, 10 runs (312 atoms): 685 to 1,460 s each on 16 vCPUs (AMD EPYC, Intel Xeon).", "r²SCAN relaxation of the stack in the DFT code, 10 runs (402 atoms): 312 to 568 s each on 16 vCPUs (AMD EPYC, Intel Xeon)."]}